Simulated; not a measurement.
{"title": "Sb dissolved in ZrC", "series": ["Guests in ZrC, between the sites", "Guests in ZrC, on the C site", "Guests in ZrC, on the Zr site", "Sb in conducting carbides, between the sites", "Sb in conducting carbides, on a metal's site", "Sb in conducting carbides, on a non-metal's site"], "method": "Plane-wave PAW DFT in our DFT code, in a neutral periodic cell of the ideal crystal, of fixed size, at 0 K, with no zero-point energy or spin–orbit coupling. The learned potentials PET-MAD-S 1.6 and PET-OMat-S 1.0 proposed starting structures, and give none of the values. r²SCAN relaxed them with quicker settings: a 2×2×2 k-mesh, a smearing of 0.2 eV, coarser grids, larger cores for a host's late metals, and plane waves that fade out around 390 eV. r²SCAN's energies are single points at those structures, on a 5×5×5 mesh (interpolated from a coarser one) with that cutoff at 390 eV and a search for lower electronic and magnetic states, and are extrapolated from a smearing of 0.1 eV to none. PBEsol, RPBE and optB86b-vdW gave single points on the coarse mesh, with spin only where r²SCAN has moments and with those structures stretched to each one's own lattice, and take r²SCAN's correction for the mesh.", "definitions": "A solution energy is that of putting one guest atom in the crystal, and is positive where that costs energy. The guest comes from rhombohedral Sb. A removed host atom goes to a reservoir at either of two limits. Each is where the host meets that pure element (hexagonal close-packed Zr; diamond) or, if that comes first, where the other element's vacancies cost nothing. Each method has its own limits, which are named as in r²SCAN. These are outer bounds, which ignore antisites, the host's other compounds and any that the guest would form. A relaxation volume is by how much the defect would swell a free crystal, from the cell's pressure. The strain energy is roughly what that swelling would take off the solution energy, and hasn't been taken off. A route's highest saddle includes the making of any vacancy, and so is its activation energy in equilibrium, along its easiest direction. Routes and sites that aren't listed aren't compared, and may be lower.", "known_errors": "These solution energies haven't been checked against measurements. Interstitials' barriers in compounds haven't been checked against measurements. In compounds, activation energies were on average 51% off the measured ones, and 9 of 10 were too high. That misses our mark for the values. In tests, a final mesh 1.6 times as dense moved 9 solution energies by 0.03 eV on average (0.9% of their size, and 0.06 eV at most). Cells of twice the size moved 15 solution energies by 0.05 eV on average (1.4% of their size, and 0.19 eV at most). VASP in our DFT code's place moved 9 solution energies by 0.01 eV on average (0.3% of their size, and 0.03 eV at most).", "doubts": ["Some of these results are doubtful; see the notes after them."], "host": {"name": "ZrC", "structure": "rock salt", "space_group": "Fm-3m (225)", "r²SCAN lattice constants, Å": [4.712, 4.712, 4.712], "r²SCAN bulk modulus, GPa": 230, "supercell": "128 sites, at least 13.33 Å from their images", "formation energy, eV per atom": {"r²SCAN": -1.06, "PBEsol": -0.93, "RPBE": -0.92, "optB86b-vdW": -0.99}, "r²SCAN mean Bader charges, e": {"Zr": 2.0, "C": -2.0}, "r²SCAN chemical potentials, in eV from the pure elements'": {"Zr-rich (where C vacancies cost nothing)": {"Zr": -0.98, "C": -1.14}, "C-rich": {"Zr": -2.13, "C": 0.0}}}, "sites": {"on the Zr site": {"solution energy, eV": {"against pure Zr": {"r²SCAN": 6.61, "PBEsol": 6.42, "RPBE": 6.43, "optB86b-vdW": 6.58}, "Zr-rich (where C vacancies cost nothing)": {"r²SCAN": 5.63, "PBEsol": 5.52, "RPBE": 5.46, "optB86b-vdW": 5.79}, "C-rich": {"r²SCAN": 4.48, "PBEsol": 4.55, "RPBE": 4.58, "optB86b-vdW": 4.6}}, "agreement": "r²SCAN, PBEsol, RPBE and optB86b-vdW put its value against pure Zr from 6.42 to 6.61 eV, a spread of 3% of r²SCAN's value.", "in r²SCAN": {"guest's nearest atoms' distances, Å": {"C": [2.35, 2.35, 2.35, 2.35, 2.35, 2.35]}, "guest's Bader charge, e": 1.65, "guest's Bader volume, Å³": 14.0, "guest's moment, μB": 0.0, "relaxation volume, Å³": 0.2, "those distances in the perfect crystal, Å": {"C": [2.36, 2.36, 2.36, 2.36, 2.36, 2.36]}, "guest's distance from the site, Å": 0.0, "largest move of a host atom, Å": 0.01, "strain energy of the fixed cell, eV": 0.0, "atoms around the guest (x y z from it, Å)": "C 0.00 0.00 2.35; C 0.00 0.00 -2.35; C -2.35 0.00 0.00; C 0.00 -2.35 0.00; C 2.35 0.00 0.00; C 0.00 2.35 0.00; Zr -2.36 -2.36 0.00; Zr 0.00 -2.36 -2.36; Zr -2.36 0.00 -2.36; Zr -2.36 0.00 2.36; Zr 0.00 -2.36 2.36; Zr 0.00 2.37 2.36; Zr -2.36 2.37 0.00; Zr 2.37 0.00 2.36; Zr 2.37 -2.36 0.00; Zr 2.36 2.36 0.00; Zr 0.00 2.36 -2.36; Zr 2.37 0.00 -2.36"}}, "on the C site": {"solution energy, eV": {"against pure C": {"r²SCAN": 5.17, "PBEsol": 4.94, "RPBE": 5.08, "optB86b-vdW": 5.1}, "Zr-rich (where C vacancies cost nothing)": {"r²SCAN": 4.03, "PBEsol": 3.97, "RPBE": 4.2, "optB86b-vdW": 3.91}, "C-rich": {"r²SCAN": 5.17, "PBEsol": 4.94, "RPBE": 5.08, "optB86b-vdW": 5.1}}, "agreement": "r²SCAN, PBEsol, RPBE and optB86b-vdW put its value against pure C from 4.94 to 5.17 eV, a spread of 4% of r²SCAN's value.", "in r²SCAN": {"guest's nearest atoms' distances, Å": {"Zr": [2.6, 2.6, 2.6, 2.6, 2.6, 2.6], "C": [3.37, 3.37, 3.37, 3.37, 3.37, 3.37, 3.37, 3.37, 3.37, 3.37, 3.37, 3.37]}, "guest's Bader charge, e": -1.05, "guest's Bader volume, Å³": 22.7, "guest's moment, μB": 0.0, "relaxation volume, Å³": 21.6, "those distances in the perfect crystal, Å": {"Zr": [2.36, 2.36, 2.36, 2.36, 2.36, 2.36]}, "guest's distance from the site, Å": 0.0, "largest move of a host atom, Å": 0.24, "strain energy of the fixed cell, eV": 0.2, "atoms around the guest (x y z from it, Å)": "Zr -2.60 0.00 0.00; Zr 0.00 0.00 -2.60; Zr 0.00 2.60 0.00; Zr 2.60 0.00 0.00; Zr 0.00 0.00 2.60; Zr 0.00 -2.60 0.00; C -2.38 0.00 -2.38; C 0.00 -2.38 2.38; C 0.00 2.38 2.38; C 0.00 -2.38 -2.38; C -2.38 -2.38 0.00; C 2.38 2.38 0.00; C 2.38 0.00 -2.38; C 2.38 -2.38 0.00; C -2.38 2.38 0.00; C -2.38 0.00 2.38; C 2.38 0.00 2.38; C 0.00 2.38 -2.38"}}, "added, as an interstitial": {"solution energy, eV": {"r²SCAN": 8.14, "PBEsol": 8.24, "RPBE": 8.02, "optB86b-vdW": 8.23}, "agreement": "r²SCAN, PBEsol, RPBE and optB86b-vdW put it from 8.02 to 8.24 eV, a spread of 3% of r²SCAN's value.", "in r²SCAN": {"form": "The guest is on a site of C, 0.1 Å from its centre. Empty or shared site: C (3.2 Å from the guest). An atom of C (2.7 Å from the guest) lies off the sites, 1.25 Å from an atom of C. An atom of C (3.6 Å from the guest) lies off the sites, 1.25 Å from an atom of C.", "guest's nearest atoms' distances, Å": {"Zr": [2.61, 2.61, 2.62, 2.62, 2.64, 2.64], "C": [2.75, 3.33, 3.33, 3.34, 3.34]}, "guest's Bader charge, e": -0.96, "guest's Bader volume, Å³": 22.4, "guest's moment, μB": 0.0, "relaxation volume, Å³": 33.1, "atoms around the guest (x y z from it, Å)": "Zr -2.60 0.06 -0.09; Zr 2.60 0.06 -0.09; Zr 0.00 -2.62 -0.19; Zr 0.01 0.42 2.59; Zr 0.00 2.64 -0.08; Zr 0.00 0.03 -2.64; C -0.01 -1.62 2.22; C -2.40 0.09 2.30; C 2.40 0.09 2.30; C 2.38 -2.35 -0.08; C -2.38 -2.35 -0.08; C 0.00 -2.35 -2.46; C -2.39 2.44 -0.09; C 2.39 2.44 -0.09; C 2.38 0.04 -2.46; C -2.38 0.04 -2.46; C 0.00 2.41 -2.45; C 0.00 2.58 2.28", "strain energy of the fixed cell, eV": 0.47}}}, "compared": {"Zr-rich (where C vacancies cost nothing)": {"lowest of these sites": {"r²SCAN": "C site", "PBEsol": "C site", "RPBE": "C site", "optB86b-vdW": "C site"}, "each route's highest saddle over the guest on its lowest site, or in a pair with a vacancy where that lies lower, eV": {"as an interstitial": {"r²SCAN": 8.92, "PBEsol": 8.95, "RPBE": 8.48, "optB86b-vdW": 9.06}, "by Zr vacancies": {"r²SCAN": 11.79, "PBEsol": 11.25, "RPBE": 10.23, "optB86b-vdW": 11.99}, "by C vacancies": {"r²SCAN": 3.49, "PBEsol": 3.38, "RPBE": 3.14, "optB86b-vdW": 3.47}}, "such a pair's depth under the lowest site, with its vacancy paid for and with no clusters, eV": {"on C sites": {"r²SCAN": 0.22, "PBEsol": 0.22, "RPBE": 0.21, "optB86b-vdW": 0.21}}, "lowest of these routes": {"r²SCAN": "by C vacancies", "PBEsol": "by C vacancies", "RPBE": "by C vacancies", "optB86b-vdW": "by C vacancies"}}, "C-rich": {"lowest of these sites": {"r²SCAN": "Zr site", "PBEsol": "Zr site", "RPBE": "Zr site", "optB86b-vdW": "Zr site"}, "each route's highest saddle over the guest on its lowest site, eV": {"as an interstitial": {"r²SCAN": 8.24, "PBEsol": 8.15, "RPBE": 7.89, "optB86b-vdW": 8.15}, "by Zr vacancies": {"r²SCAN": 8.83, "PBEsol": 8.52, "RPBE": 7.88, "optB86b-vdW": 8.71}, "by C vacancies": {"r²SCAN": 5.1, "PBEsol": 4.52, "RPBE": 4.3, "optB86b-vdW": 4.94}}, "lowest of these routes": {"r²SCAN": "by C vacancies", "PBEsol": "by C vacancies", "RPBE": "by C vacancies", "optB86b-vdW": "by C vacancies"}}}, "notes_on_the_results": {"doubts": ["The route by Zr vacancies has doubts, which its own record lists."]}, "run_times": ["r²SCAN relaxation of the perfect supercell, in our DFT code (128 atoms): 56 s on 16 vCPUs (AMD EPYC).", "r²SCAN single points at the full cutoff, on the fine mesh with a search for lower electronic states, and on the coarse mesh, in our DFT code (128 atoms): 667 s on 16 vCPUs (AMD EPYC).", "single points in PBEsol, RPBE, optB86b-vdW, in our DFT code (128 atoms): 83 s on 8 vCPUs (AMD EPYC).", "relaxations of a reference crystal or molecule in each functional, in our DFT code, 8 runs (2 to 8 atoms): 4 to 56 s each on 8 vCPUs (AMD EPYC).", "a search for single sites' forms with the learned potential PET-OMat-S 1.0, which only proposes structures, 2 runs (128 atoms): 56 to 72 s each on 4 vCPUs (AMD EPYC).", "r²SCAN relaxations of one site, in our DFT code, 2 runs (128 atoms): 81 to 87 s each on 8 vCPUs (AMD EPYC 9755).", "r²SCAN single points at the full cutoff, on the fine mesh with a search for lower electronic states, and on the coarse mesh, in our DFT code, 5 runs (128 to 129 atoms): 26 to 38 s each on one H100.", "single points in PBEsol, RPBE, optB86b-vdW, in our DFT code, 3 runs (128 to 129 atoms): 10 to 22 s each on one H100.", "a search for forms and paths with the learned potential PET-OMat-S 1.0, which only proposes structures, 2 runs (129 atoms): 1,890 to 2,674 s each on 8 vCPUs (AMD EPYC, Intel Xeon).", "a stretch of the search for the lowest path, which is many r²SCAN relaxations and elastic bands, in our DFT code, 2 runs (129 atoms): 128 to 356 s each on one H100.", "a search for forms and paths with the learned potential PET-MAD-S 1.6, which only proposes structures (129 atoms): 3,564 s on 8 vCPUs (Intel Xeon)."]}